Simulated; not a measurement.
{"formula": "Cs2CuH3", "space_group": "P6_3/mmc", "property": "Bader charges", "method": {"name": "r²SCAN+rVV10, with Bader's analysis of the density", "program": "our DFT code", "known_error": "In our tests on over 100 crystals, our DFT code's and VASP's mean charges of an element differed by 0.01 e in the median, and by about 0.3 e at most, in perchlorates, where our DFT code's match a calculation with all the electrons."}, "notes": ["A Bader charge is not an oxidation state: in a salt it's usually smaller, and in an alloy it also counts how the atoms share the space.", "Our own script averages the atoms' charges, and gives any maximum of the density on a bond between two like atoms of a non-metal or metalloid to those atoms.", "The remaining notes are on the crystal's structure and ground state.", "The gap in r²SCAN+rVV10 is typically 20 to 30% too narrow, by our tests."], "caution": "The crystal's structure or ground state is in some doubt; see the notes after the results.", "values": {"mean_charges_e": {"Cs": 0.77, "Cu": 0.12, "H": -0.55}, "mean_basin_volumes_Å3": {"Cs": 39.1, "Cu": 24.3, "H": 13.1}}, "structure": {"cell": {"a": 6.658, "c": 7.39}, "sites": [["Cs", "2a", 0, 0, 0], ["Cs", "2c", "1/3", "2/3", 0.25], ["Cu", "2d", "1/3", "2/3", 0.75], ["H", "6h", 0.8041, 0.6082, 0.25]], "relaxed_in": "r²SCAN+rVV10", "starting_structure": "a calculated one, made by putting other elements into a structure from the Materials Project or the Crystallography Open Database and relaxing it with the learned potential PET-OMat"}, "ground_state": {"method": "r²SCAN+rVV10", "program": "our DFT code", "energy_above_hull_meV_per_atom": 59, "magnetic_order": "none"}, "notes_on_the_results": {"notes": ["The remaining notes are on the crystal's structure and ground state.", "Another structure of this formula, one from Alexandria in space group C2/c, lies 14 meV per atom below the crystal."]}, "run_times": {"this_property": ["Our DFT code, r²SCAN+rVV10 single point with Bader charges (12 atoms, 180 k-points): 28 s on 4 vCPUs (Intel Xeon)."]}}